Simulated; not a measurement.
{"formula": "Nb2CAs", "space_group": "P6_3/mmc", "property": "a first look at the phonon spectrum and its stability", "method": {"name": "harmonic phonons in a learned potential, starting from the crystal as relaxed in r²SCAN", "program": "the learned potential PET-MAD", "settings": {"potential": "PET-MAD"}, "run_in": "PET-MAD", "by_quantity": ["standard entropy: PET-MAD, harmonic, on a structure that the potential relaxed and DFT didn't, at 298 K", "heat capacity: PET-MAD, harmonic, at constant volume, on a structure that the potential relaxed and DFT didn't, at 298 K", "highest phonon at Γ without LO–TO splitting: PET-MAD, harmonic, on a structure that the potential relaxed and DFT didn't"], "in_general": "The potential, and not DFT, relaxes the crystal. Force constants come from moving each atom in a supercell. A potential has no electric fields or spins, so the LO–TO splitting is missing. In PET-MAD, 14 of 217 non-magnetic crystals known at room temperature have imaginary modes, and nine in ten of the stable ones' entropies lie within 8% of measured ones (CRC Handbook; Robie and Hemingway, 1995). The potential gives the forces, and no DFT is run. Our own scripts relax the crystal, and find the force constants and frequencies at the calculated wavevectors. phonopy interpolates, and the scripts sum over its modes."}, "notes": ["Dispersion: every mode's frequency in cm⁻¹ along three lines from Γ, in the reciprocal axes of the conventional cell, up to the wave that doubles the primitive cell. A point with * is interpolated."], "structure": {"cell": {"a": 3.344, "c": 11.877}, "sites": [["Nb", "4f", "1/3", "2/3", 0.5944], ["C", "2a", 0, 0, 0], ["As", "2c", "1/3", "2/3", 0.25]], "relaxed_in": "r²SCAN", "starting_structure": "a calculated one from the Materials Project"}, "values": {"has_no_imaginary_phonon_by_a_learned_potential": true, "lowest_optical_phonon_at_Γ_(negative_if_imaginary)_by_a_learned_potential_in_cm⁻¹": 102, "highest_phonon_at_Γ_without_the_LO_shift_by_a_learned_potential_in_cm⁻¹": 535, "lowest_phonon_among_the_waves_that_double_the_cell_(negative_if_imaginary)_by_a_learned_potential_in_cm⁻¹": 58, "most_imaginary_phonon_(negative_or_0_if_there_is_none)_by_a_learned_potential_in_cm⁻¹": 0, "top_of_the_phonon_spectrum_by_a_learned_potential_in_cm⁻¹": 536, "mean_phonon_frequency_by_a_learned_potential_in_cm⁻¹": 258, "ratio_of_the_lowest_phonon_gap's_upper_edge_to_its_lower_(1_if_there_is_no_gap)_by_a_learned_potential": 1.72, "zero-point_energy_by_a_learned_potential_in_meV_per_atom": 48.0, "vibrational_entropy_at_298_K_by_a_learned_potential_in_J/(K·mol_of_atoms)": 25.0, "harmonic_heat_capacity_at_298_K_by_a_learned_potential_in_J/(K·mol_of_atoms)": 21.5}, "notes_on_the_results": {"notes": ["Harmonic phonons in the learned potential PET-MAD, which learned r²SCAN, from moving each atom in a supercell at least 13 Å across. The potential itself relaxed the crystal, to 14.40 Å³ per atom, and every value here is for that structure, which DFT didn't relax.", "Stability: no mode is imaginary at the wavevectors that were calculated, and the interpolation finds none between them, though it can miss a weak instability to a uniform strain.", "At Γ the optical modes are at 102 (×2), 122 (×2), 142, 179 (×2), 179, 204 (×2), 223 (×2), 227, 257, 263, 488, 493, 530 (×2) and 535 (×2) cm⁻¹. The whole spectrum's top is 536 cm⁻¹.", "On the zone's boundary, where a wave doubles the cell, the lowest mode at each point is 58 cm⁻¹ at A, 128 cm⁻¹ at M and 133 cm⁻¹ at L. The softest has 71% of its kinetic energy on Nb and 25% on As, and moves the atoms mostly perpendicular to c.", "Branches, with each element's share of their kinetic energy: 18 from 0 to 263 cm⁻¹ (65% Nb, 33% As); 2 from 452 to 493 cm⁻¹ (96% C); 4 from 512 to 536 cm⁻¹ (95% C). The widest gap between them spans 189 cm⁻¹. The lowest gap runs from 263 to 452 cm⁻¹, and the frequency of its upper edge is 1.72 times that of its lower edge.", "The mean frequency is 258 cm⁻¹. By element it is 179 for Nb, 487 for C and 188 for As. At 298 K the root-mean-square displacement along one axis, averaged over all directions, is 0.060 Å for Nb, 0.071 Å for C and 0.062 Å for As.", "The zero-point energy is 48.0 meV per atom, and the vibrational free energy, with it, is 12 meV per atom at 298 K, −94 at 600 K and −292 at 1000 K. At 298 K the entropy is 25.0 and the heat capacity at constant volume 21.5 J/(K·mol of atoms), which is 86% of 3R. These leave out anharmonicity, thermal expansion and any part of the electrons or spins.", "Along (ζ, 0, 0), ζ = 0: 0 (×3), 102 (×2), 122 (×2), 142, 179 (×2), 179, 204 (×2), 223 (×2), 227, 257, 263, 488, 493, 530 (×2), 535 (×2); ζ = 1/8*: 48, 60, 83, 102, 104, 111, 126, 166, 175, 180, 191, 196, 202, 220, 223, 224, 257, 259, 480, 483, 527, 528, 531, 536; ζ = 1/4: 89, 106, 109, 119, 129, 135, 145, 167, 182, 183, 188, 197, 202, 213, 220, 223, 245, 259, 467, 468, 522, 522, 525, 533; ζ = 3/8*: 118, 130, 133, 143, 143, 153, 162, 163, 177, 182, 191, 202, 204, 207, 218, 225, 232, 250, 463 (×2), 518, 523, 523, 524; ζ = 1/2: 128, 138, 145, 146, 148, 156, 161, 176, 180, 181, 189, 200, 202, 209, 212, 229, 233, 239, 464, 465, 516, 518, 525 (×2).", "Along (ζ, ζ, 0), ζ = 0: as above; ζ = 1/6*: 102, 111, 122, 126, 135, 142, 156, 163, 177, 178, 186, 202, 211, 212, 217, 222, 242, 255, 464, 464, 519, 521, 526, 527; ζ = 1/4: 132, 138, 138, 147, 155, 156, 164, 166, 177, 186, 187, 200, 207, 213, 217, 220, 227, 238, 456, 457, 513, 515, 518, 525; ζ = 1/3*: 143 (×2), 147, 150 (×2), 157, 175 (×2), 181, 188 (×2), 199, 209 (×2), 213, 220, 221 (×2), 452, 454, 513 (×2), 518 (×2); ζ = 1/2: 128, 138, 145, 146, 148, 156, 161, 176, 180, 181, 189, 200, 202, 209, 212, 229, 233, 239, 464, 465, 516, 518, 525 (×2).", "Along (0, 0, ζ), ζ = 0: as above; ζ = 1/8*: 15 (×2), 22, 96 (×2), 127 (×2), 136, 176 (×2), 184, 205 (×2), 223 (×2), 226, 257, 262, 488, 493, 530 (×2), 535 (×2); ζ = 1/4*: 30 (×2), 44, 85 (×2), 122, 136 (×2), 171 (×2), 193, 209 (×2), 221 (×2), 223, 258, 262, 489, 492, 531 (×2), 534 (×2); ζ = 3/8*: 44 (×2), 65, 72 (×2), 104, 146 (×2), 164 (×2), 203, 212 (×2), 218, 219 (×2), 258, 261, 490, 491, 532 (×2), 533 (×2); ζ = 1/2: 58 (×4), 85 (×2), 155 (×4), 211 (×2), 216 (×4), 260 (×2), 491 (×2), 533 (×4)."]}, "run_times": {"this_calculation": ["The learned potential PET-MAD, relaxation, and finite-displacement phonons in a supercell (256 atoms, 48 displacements): 61 s on 4 vCPUs (AMD EPYC).", "phonopy, phonon spectrum and thermal properties from given force constants (8 atoms): 1 s on 4 vCPUs (AMD EPYC).", "phonopy, phonon dispersion from given force constants (8 atoms): 1 s on 4 vCPUs (AMD EPYC).", "Together these used 4.2 vCPU-minutes."]}}